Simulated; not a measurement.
{"subject": "A step of wet etching: the Si–N bond of Si(NH₂)₂F–NH₂, attacked in water by HF, with 3 further water molecules", "context": "The cluster is a free molecule that stands for one site of silicon nitride, with no lattice to hold it. The etchant is met in dilute HF. Clusters and etchants are crossed systematically, so this needn't be a workable etch, and one step's rate isn't a film's etch rate.", "cluster_smiles": "N[Si:1](N)(F)[NH2:2]", "etchant_smiles": "[FH:3]", "numbered_atoms": "1 is the centre, 2 leaves it, and 3 or an atom like it attacks. Protons on N, O, S and halogens are free to move, so the names are of the starting forms.", "total_charge": 0, "method": {"search": "A learned potential (OrbMol-v2), with a correction for the solvent that we fitted to DFT, searched at random for the complexes, intermediates and saddles, with protons passing directly or by way of the other molecules. It kept only paths on which the named etchant breaks the named bond, though a water may bind the centre too, and which leave the cluster's other bonds whole. So an attack by another of the molecules, on another bond or on a capping group may be faster. Most of that search ran on a quicker network that we taught to copy the potential, which then refined the lowest. All structures are closed shells, so no path by way of radicals, or of the solid's own electrons and holes, was searched.", "structures_and_vibrations": "B3LYP-D4 in PySCF, in a C-PCM continuum of water with SMD's radii (but at least 2 Å for metals), then converged the lowest candidates, followed each saddle downhill to both its ends by relaxations in short steps, and gave the vibrations, by differences of its forces. Its basis is def2-SVP on H to F, and def2-TZVP on heavier atoms without the main groups' f functions, with diffuse functions on N, chalcogens and halogens. Every structure, vibration and energy here is from DFT or beyond. ", "energies": "Final energies are single points by PySCF, in the def2-TZVPD basis with density fitting, in SMD's continuum of water at 25 °C, with SMD18's radii for Br and I and at least 2 Å for each metal. Elements past Kr have def2's scalar-relativistic core potentials, and there is no other relativity, no spin–orbit coupling and no counterpoise correction. The second continuum is C-PCM, with 1.2 times the van der Waals radii (1.32 Å for H, and at least 2.4 Å for metals) and no surface tensions. The values in a vacuum are on the same structures. There most ions with two or more negative charges don't bind their last electrons, which only the basis holds in. CCSD(T) is a composite estimate of its basis limit in a vacuum, with ωB97M-V's solvation energy added: Hartree–Fock in quadruple zeta, MP2's correlation extrapolated from triple and quadruple zeta (both by PySCF), and Psi4's DLPNO-CCSD(T) less its local MP2 in triple zeta, with its normal cut-offs, but for a tight one on pairs and looser ones on triples. The bases are jun-cc-pV(n+d)Z for H, B to F and Al to Cl, cc-pwCVnZ for the d block, and aug-cc-pwCVnZ less its highest diffuse shell for the heavier p block, with core potentials from Cu on. The d block's outer cores and the heavier p block's d shells are correlated, and other cores are frozen. On 14 small reactions of ours, the local approximation was 0.014 eV (0.6% of their mean size) from canonical CCSD(T) on average, and at most 0.04 eV (3%), and bound every complex a little too weakly.", "charges_and_bond_orders": "Charges, Wiberg's bond orders (both in intrinsic atomic orbitals) and frontier levels are ωB97M-V's in SMD. Atoms are numbered by their lines in that point's own structure, and angles are in degrees.", "free_energies": "A free energy adds to each method's energy the zero-point and thermal terms of a rigid rotor and harmonic oscillator, with Grimme's free-rotor entropy for soft modes, at 1 mol/L. Each state is the lowest arrangement that was found for it, with no symmetry number or entropy of conformers, so values are for one bond. Changes of conformer and of hydrogen bonds, the moves of protons away from an intermediate's centre or within the reactants' and products' complexes, and a metal's uptake of water are all taken to be fast.", "barriers_and_rates": "The barrier is the largest rise in free energy along the path, from the separate reactants, their complex, or any intermediate that is reached before that rise's top. B3LYP-D4, with estimated thermal terms, judges which minima off the path are so reached. But where such a minimum seemed deep enough to raise the barrier, and its way in lay within about 30 kJ/mol of that top, ωB97M-V at 25 °C settles it for all methods. Every method's barrier is along the path that is lowest by ωB97M-V, which needn't be its own lowest. Rates are Eyring's, with no tunnelling or recrossing. The continuum is that of pure water at 25 °C at every temperature, which is a rough stand-in for a hot or concentrated bath, and its own entropy is counted in the energy. Bringing molecules together costs a gas's entropy here, so a barrier from the separate reactants probably grows too fast with temperature, by roughly 15 kJ/mol in 100 K, and these rates give no reliable activation energy."}, "known_errors": "These calculations missed their check against measurements, in every method. On 31 measured rates of molecules in water, ωB97M-V's barriers are 13 kJ/mol (17%) off on average, which is over a hundredfold in rate. It orders 49 of 53 clearly different pairs of molecules' rates rightly, but its differences are about as far off as the measured ones are large. Against 19 etch rates of Si, Ge and their compounds, each taken as one site's barrier, it's 27 kJ/mol (30%) off, and orders only 16 of 21 clear pairs rightly, so it doesn't predict selectivities. Its 22 activation energies are 30 kJ/mol (51%) too low on average. No molecule tested an oxidation, fluoride's attack on Si, or any bond of Si or Ge but Si–O, and nothing tested HfO₂, ZrO₂, a low-k film or any III–V compound but AlN. For Si–N bonds, ωB97M-V's barriers are 38 kJ/mol (40%) too low on average against six etch rates of silicon nitride, and they wrongly make it faster than silica in dilute HF. In our own tests, three new searches in place of the one, with an earlier and less thorough way of following them up, moved 102 barriers by 4 kJ/mol (6%) on average, 13 of them by over 10, and by at most 26. Converging and vibrating the structures again in a triple-zeta basis on every atom moved 21 smaller cases' barriers by 1.2 kJ/mol (1.4%) on average, and by at most 4. The forces leave out the grid's response. Adding it, on a finer grid, moved 34 structures' free energies by 0.3 kJ/mol on average (0.4% of a typical barrier), and by at most 3.", "separate_reactants": {"about": "The zero of every level is the cluster alone at 1 mol/L, and the etchant together with its waters at 1 mol/L, each in the continuum.", "cluster": {"centre": "Si2", "centre's_charge": 1.85, "centre's_neighbours": [{"atoms": "Si2–N4", "group": "NH₂, which leaves", "length_ang": 1.7, "bond_order": 0.83, "charge": -1.06, "hydrogen_bonds_accepted": 0}, {"atoms": "Si2–N1", "group": "NH₂", "length_ang": 1.697, "bond_order": 0.84, "charge": -1.06, "hydrogen_bonds_accepted": 0, "angle_from_the_leaving_atom": 112}, {"atoms": "Si2–N3", "group": "NH₂", "length_ang": 1.704, "bond_order": 0.82, "charge": -1.07, "hydrogen_bonds_accepted": 0, "angle_from_the_leaving_atom": 115}, {"atoms": "Si2–F5", "group": "F", "length_ang": 1.645, "bond_order": 0.57, "charge": -0.61, "hydrogen_bonds_accepted": 0, "angle_from_the_leaving_atom": 101}], "highest_filled_eV": -9.662, "lowest_empty_eV": 0.86}, "etchant_with_its_waters": {"molecules": "HF + 3 H₂O", "highest_filled_eV": -11.694}}, "mechanism": "associative: the centre takes a new group, and the bond breaks afterwards", "lowest_path_found": [{"point": "the reactants' complex", "molecules": "SiH₇N₃F⁺ + F⁻ + 3 H₂O", "free_energy_at_25_C_kJ_per_mol": {"ωB97M-V": 14.5, "PBE0-D3(BJ)": 8.0, "r²SCAN-D4": 6.2, "LC-ωPBE-D3(BJ)": 10.0, "CCSD(T)": 18.8, "ωB97M-V in C-PCM": 22.4}, "energy_without_thermal_terms_by_ωB97M-V_kJ_per_mol": -46.5, "centre": "Si2", "centre's_charge": 1.9, "centre's_neighbours": [{"atoms": "Si2–N5", "group": "NH₃, which leaves", "length_ang": 1.804, "bond_order": 0.59, "charge": -0.84, "hydrogen_bonds_accepted": 0}, {"atoms": "Si2–N1", "group": "NH₂", "length_ang": 1.672, "bond_order": 0.9, "charge": -1.05, "hydrogen_bonds_accepted": 0, "angle_from_the_leaving_atom": 114}, {"atoms": "Si2–N3", "group": "NH₂", "length_ang": 1.684, "bond_order": 0.88, "charge": -1.04, "hydrogen_bonds_accepted": 1, "angle_from_the_leaving_atom": 105}, {"atoms": "Si2–F4", "group": "F", "length_ang": 1.614, "bond_order": 0.63, "charge": -0.58, "hydrogen_bonds_accepted": 0, "angle_from_the_leaving_atom": 101}]}, {"point": "saddle 1", "what": "Between the two ends of its descents, Si2–F6 forms.", "unstable_mode_per_cm": "106i", "that_mode_mostly_changes": ["Si2–F6"], "free_energy_at_25_C_kJ_per_mol": {"ωB97M-V": 20.3, "PBE0-D3(BJ)": 21.0, "r²SCAN-D4": 14.6, "LC-ωPBE-D3(BJ)": 19.1, "CCSD(T)": 25.4, "ωB97M-V in C-PCM": 30.6}, "energy_without_thermal_terms_by_ωB97M-V_kJ_per_mol": -37.2, "centre": "Si2", "centre's_charge": 1.9, "centre's_neighbours": [{"atoms": "Si2–N5", "group": "NH₂, which leaves", "length_ang": 1.682, "bond_order": 0.88, "charge": -1.05, "hydrogen_bonds_accepted": 0}, {"atoms": "Si2–N1", "group": "NH₃", "length_ang": 1.821, "bond_order": 0.55, "charge": -0.81, "hydrogen_bonds_accepted": 0, "angle_from_the_leaving_atom": 107}, {"atoms": "Si2–N3", "group": "NH₂", "length_ang": 1.682, "bond_order": 0.87, "charge": -1.05, "hydrogen_bonds_accepted": 0, "angle_from_the_leaving_atom": 122}, {"atoms": "Si2–F4", "group": "F", "length_ang": 1.618, "bond_order": 0.62, "charge": -0.59, "hydrogen_bonds_accepted": 0, "angle_from_the_leaving_atom": 107}, {"atoms": "Si2–F6", "group": "F", "length_ang": 2.765, "bond_order": 0.06, "charge": -0.72, "hydrogen_bonds_accepted": 2, "angle_from_the_leaving_atom": 77}]}, {"point": "intermediate 1", "what": "an adduct", "molecules": "SiH₇N₃F₂ + 3 H₂O", "free_energy_at_25_C_kJ_per_mol": {"ωB97M-V": -44.4, "PBE0-D3(BJ)": -46.2, "r²SCAN-D4": -51.3, "LC-ωPBE-D3(BJ)": -43.9, "CCSD(T)": -45.8, "ωB97M-V in C-PCM": -40.1}, "energy_without_thermal_terms_by_ωB97M-V_kJ_per_mol": -124.3, "note": "It's the same molecule as intermediate 2, but for its conformer and any protons away from the centre, with a like group named as the one that leaves. So no saddle need be crossed between them.", "centre": "Si2", "centre's_charge": 1.87, "centre's_neighbours": [{"atoms": "Si2–N5", "group": "NH₂, which leaves", "length_ang": 1.738, "bond_order": 0.76, "charge": -1.02, "hydrogen_bonds_accepted": 1}, {"atoms": "Si2–N1", "group": "NH₂", "length_ang": 1.735, "bond_order": 0.77, "charge": -1.02, "hydrogen_bonds_accepted": 1, "angle_from_the_leaving_atom": 124}, {"atoms": "Si2–N3", "group": "NH₃", "length_ang": 1.983, "bond_order": 0.42, "charge": -0.78, "hydrogen_bonds_accepted": 0, "angle_from_the_leaving_atom": 89}, {"atoms": "Si2–F4", "group": "F", "length_ang": 1.699, "bond_order": 0.51, "charge": -0.65, "hydrogen_bonds_accepted": 0, "angle_from_the_leaving_atom": 91}, {"atoms": "Si2–F6", "group": "F", "length_ang": 1.652, "bond_order": 0.57, "charge": -0.61, "hydrogen_bonds_accepted": 0, "angle_from_the_leaving_atom": 118}]}, {"point": "intermediate 2", "what": "an adduct", "molecules": "SiH₇N₃F₂ + 3 H₂O", "free_energy_at_25_C_kJ_per_mol": {"ωB97M-V": -45.1, "PBE0-D3(BJ)": -47.1, "r²SCAN-D4": -52.1, "LC-ωPBE-D3(BJ)": -44.8, "CCSD(T)": -46.5, "ωB97M-V in C-PCM": -40.7}, "energy_without_thermal_terms_by_ωB97M-V_kJ_per_mol": -124.4, "note": "It's the same molecule as intermediate 1, but for its conformer and any protons away from the centre, with a like group named as the one that leaves. So no saddle need be crossed between them.", "centre": "Si2", "centre's_charge": 1.87, "centre's_neighbours": [{"atoms": "Si2–N5", "group": "NH₃, which leaves", "length_ang": 1.983, "bond_order": 0.42, "charge": -0.78, "hydrogen_bonds_accepted": 0}, {"atoms": "Si2–N1", "group": "NH₂", "length_ang": 1.739, "bond_order": 0.76, "charge": -1.02, "hydrogen_bonds_accepted": 1, "angle_from_the_leaving_atom": 89}, {"atoms": "Si2–N3", "group": "NH₂", "length_ang": 1.734, "bond_order": 0.77, "charge": -1.02, "hydrogen_bonds_accepted": 1, "angle_from_the_leaving_atom": 89}, {"atoms": "Si2–F4", "group": "F", "length_ang": 1.653, "bond_order": 0.57, "charge": -0.61, "hydrogen_bonds_accepted": 0, "angle_from_the_leaving_atom": 87}, {"atoms": "Si2–F6", "group": "F", "length_ang": 1.699, "bond_order": 0.51, "charge": -0.65, "hydrogen_bonds_accepted": 0, "angle_from_the_leaving_atom": 178}]}, {"point": "saddle 2", "what": "Between the two ends of its descents, Si2–N5 breaks.", "unstable_mode_per_cm": "75i", "that_mode_mostly_changes": ["Si2–N5"], "free_energy_at_25_C_kJ_per_mol": {"ωB97M-V": -21.4, "PBE0-D3(BJ)": -16.8, "r²SCAN-D4": -23.4, "LC-ωPBE-D3(BJ)": -13.0, "CCSD(T)": -21.7, "ωB97M-V in C-PCM": -19.1}, "energy_without_thermal_terms_by_ωB97M-V_kJ_per_mol": -78.1, "centre": "Si2", "centre's_charge": 1.96, "centre's_neighbours": [{"atoms": "Si2–N5", "group": "NH₃, which leaves", "length_ang": 3.089, "bond_order": 0.05, "charge": -0.87, "hydrogen_bonds_accepted": 0}, {"atoms": "Si2–N1", "group": "NH₂", "length_ang": 1.698, "bond_order": 0.82, "charge": -1.04, "hydrogen_bonds_accepted": 1, "angle_from_the_leaving_atom": 81}, {"atoms": "Si2–N3", "group": "NH₂", "length_ang": 1.695, "bond_order": 0.83, "charge": -1.04, "hydrogen_bonds_accepted": 1, "angle_from_the_leaving_atom": 73}, {"atoms": "Si2–F4", "group": "F", "length_ang": 1.615, "bond_order": 0.62, "charge": -0.58, "hydrogen_bonds_accepted": 0, "angle_from_the_leaving_atom": 74}, {"atoms": "Si2–F6", "group": "F", "length_ang": 1.62, "bond_order": 0.61, "charge": -0.59, "hydrogen_bonds_accepted": 0, "angle_from_the_leaving_atom": 172}]}, {"point": "the products' complex", "molecules": "SiH₈N₂O₂F₂ + NH₃ + H₂O", "free_energy_at_25_C_kJ_per_mol": {"ωB97M-V": -128.2, "PBE0-D3(BJ)": -118.7, "r²SCAN-D4": -135.1, "LC-ωPBE-D3(BJ)": -126.8, "CCSD(T)": -127.6, "ωB97M-V in C-PCM": -123.6}, "energy_without_thermal_terms_by_ωB97M-V_kJ_per_mol": -204.1, "centre": "Si2", "centre's_charge": 1.88, "centre's_neighbours": [{"atoms": "Si2–N5", "group": "NH₃, which leaves", "length_ang": 3.967, "bond_order": 0, "charge": -0.84, "hydrogen_bonds_accepted": 1}, {"atoms": "Si2–N1", "group": "NH₃", "length_ang": 1.958, "bond_order": 0.43, "charge": -0.76, "hydrogen_bonds_accepted": 0}, {"atoms": "Si2–N3", "group": "NH₃", "length_ang": 1.957, "bond_order": 0.43, "charge": -0.76, "hydrogen_bonds_accepted": 0}, {"atoms": "Si2–F4", "group": "F", "length_ang": 1.718, "bond_order": 0.49, "charge": -0.66, "hydrogen_bonds_accepted": 0}, {"atoms": "Si2–F6", "group": "F", "length_ang": 1.729, "bond_order": 0.48, "charge": -0.66, "hydrogen_bonds_accepted": 0}, {"atoms": "Si2–O7", "group": "OH", "length_ang": 1.731, "bond_order": 0.6, "charge": -0.97, "hydrogen_bonds_accepted": 0}, {"atoms": "Si2–O8", "group": "OH", "length_ang": 1.719, "bond_order": 0.6, "charge": -0.94, "hydrogen_bonds_accepted": 1}], "imaginary_modes_counted_as_real_per_cm": ["24i"]}], "barrier": {"at_25_C_kJ_per_mol": {"ωB97M-V": 23.7, "PBE0-D3(BJ)": 30.4, "r²SCAN-D4": 28.7, "LC-ωPBE-D3(BJ)": 31.8, "CCSD(T)": 25.4, "ωB97M-V in C-PCM": 30.6}, "range_over_the_methods_kJ_per_mol": 8.1, "that_range_as_percent_of_ωB97M-V's_barrier": 34, "by_ωB97M-V_it_runs": "from intermediate 2 to saddle 2", "its_parts_by_ωB97M-V_kJ_per_mol": {"energy_in_a_vacuum": 12.5, "the_continuum": 33.9, "zero_point_energy": -15.1, "thermal_enthalpy": 5.7, "minus_T_times_entropy": -13.3}, "the_same_rise_by_the_structures'_B3LYP-D4_kJ_per_mol": 23.1}, "rates": [{"celsius": 25, "barrier_by_ωB97M-V_kJ_per_mol": 23.7, "log10_of_the_rate_per_second_with_1_mol_per_L_of_etchant": {"ωB97M-V": 8.6, "PBE0-D3(BJ)": 7.5, "r²SCAN-D4": 7.8, "LC-ωPBE-D3(BJ)": 7.2, "CCSD(T)": 8.3, "ωB97M-V in C-PCM": 7.4}}, {"celsius": 80, "barrier_by_ωB97M-V_kJ_per_mol": 29.4, "log10_of_the_rate_per_second_with_1_mol_per_L_of_etchant": {"ωB97M-V": 8.5, "PBE0-D3(BJ)": 8.4, "r²SCAN-D4": 8.9, "LC-ωPBE-D3(BJ)": 8.5, "CCSD(T)": 7.8, "ωB97M-V in C-PCM": 7.0}}], "another_path": {"mechanism": "associative: the centre takes a new group, and the bond breaks afterwards", "points": ["the reactants' complex", {"point": "saddle 3", "what": "Between the two ends of its descents, Si2–O8 forms and H17 moves from O8 to F6.", "unstable_mode_per_cm": "71i", "that_mode_mostly_changes": ["Si2–O8"], "free_energy_at_25_C_kJ_per_mol": {"ωB97M-V": 25.7, "PBE0-D3(BJ)": 24.5, "r²SCAN-D4": 19.3, "LC-ωPBE-D3(BJ)": 24.7, "CCSD(T)": 31.0, "ωB97M-V in C-PCM": 29.5}, "energy_without_thermal_terms_by_ωB97M-V_kJ_per_mol": -34.8, "centre": "Si2", "centre's_charge": 1.89, "centre's_neighbours": [{"atoms": "Si2–N5", "group": "NH₃, which leaves", "length_ang": 1.82, "bond_order": 0.56, "charge": -0.82, "hydrogen_bonds_accepted": 0}, {"atoms": "Si2–N1", "group": "NH₂", "length_ang": 1.682, "bond_order": 0.88, "charge": -1.05, "hydrogen_bonds_accepted": 0, "angle_from_the_leaving_atom": 111}, {"atoms": "Si2–N3", "group": "NH₂", "length_ang": 1.684, "bond_order": 0.86, "charge": -1.06, "hydrogen_bonds_accepted": 0, "angle_from_the_leaving_atom": 111}, {"atoms": "Si2–F4", "group": "F", "length_ang": 1.623, "bond_order": 0.61, "charge": -0.59, "hydrogen_bonds_accepted": 0, "angle_from_the_leaving_atom": 99}, {"atoms": "Si2–O8", "group": "OH₂", "length_ang": 2.816, "bond_order": 0.08, "charge": -0.82, "hydrogen_bonds_accepted": 0, "angle_from_the_leaving_atom": 81}]}, {"point": "intermediate 3", "what": "an adduct", "molecules": "SiH₈N₃OF + HF + 2 H₂O", "free_energy_at_25_C_kJ_per_mol": {"ωB97M-V": -26.4, "PBE0-D3(BJ)": -33.0, "r²SCAN-D4": -37.0, "LC-ωPBE-D3(BJ)": -33.5, "CCSD(T)": -24.4, "ωB97M-V in C-PCM": -23.4}, "energy_without_thermal_terms_by_ωB97M-V_kJ_per_mol": -96.4, "centre": "Si2", "centre's_charge": 1.84, "centre's_neighbours": [{"atoms": "Si2–N5", "group": "NH₃, which leaves", "length_ang": 1.974, "bond_order": 0.43, "charge": -0.78, "hydrogen_bonds_accepted": 0}, {"atoms": "Si2–N1", "group": "NH₂", "length_ang": 1.786, "bond_order": 0.65, "charge": -0.94, "hydrogen_bonds_accepted": 1, "angle_from_the_leaving_atom": 89}, {"atoms": "Si2–N3", "group": "NH₂", "length_ang": 1.739, "bond_order": 0.76, "charge": -1.01, "hydrogen_bonds_accepted": 1, "angle_from_the_leaving_atom": 89}, {"atoms": "Si2–F4", "group": "F", "length_ang": 1.71, "bond_order": 0.5, "charge": -0.65, "hydrogen_bonds_accepted": 0, "angle_from_the_leaving_atom": 179}, {"atoms": "Si2–O8", "group": "OH", "length_ang": 1.673, "bond_order": 0.72, "charge": -0.92, "hydrogen_bonds_accepted": 0, "angle_from_the_leaving_atom": 86}]}, {"point": "saddle 4", "what": "Between the two ends of its descents, H11 moves from F6 to N1.", "unstable_mode_per_cm": "64i", "that_mode_mostly_changes": ["F6–H11", "N1–H11"], "free_energy_at_25_C_kJ_per_mol": {"ωB97M-V": -21.3, "PBE0-D3(BJ)": -27.3, "r²SCAN-D4": -32.0, "LC-ωPBE-D3(BJ)": -30.4, "CCSD(T)": -18.3, "ωB97M-V in C-PCM": -13.0}, "energy_without_thermal_terms_by_ωB97M-V_kJ_per_mol": -94.5, "centre": "Si2", "centre's_charge": 1.85, "centre's_neighbours": [{"atoms": "Si2–N5", "group": "NH₃, which leaves", "length_ang": 1.981, "bond_order": 0.42, "charge": -0.77, "hydrogen_bonds_accepted": 0}, {"atoms": "Si2–N1", "group": "NH₃", "length_ang": 1.813, "bond_order": 0.6, "charge": -0.87, "hydrogen_bonds_accepted": 0, "angle_from_the_leaving_atom": 87}, {"atoms": "Si2–N3", "group": "NH₂", "length_ang": 1.726, "bond_order": 0.79, "charge": -1.01, "hydrogen_bonds_accepted": 1, "angle_from_the_leaving_atom": 89}, {"atoms": "Si2–F4", "group": "F", "length_ang": 1.696, "bond_order": 0.52, "charge": -0.64, "hydrogen_bonds_accepted": 0, "angle_from_the_leaving_atom": 178}, {"atoms": "Si2–O8", "group": "OH", "length_ang": 1.672, "bond_order": 0.71, "charge": -0.88, "hydrogen_bonds_accepted": 1, "angle_from_the_leaving_atom": 85}], "other_changing_bonds": [{"atoms": "N1–H11", "length_ang": 1.198, "bond_order": 0.53}, {"atoms": "F6–H11", "length_ang": 1.245, "bond_order": 0.32}]}, {"point": "intermediate 4", "what": "an adduct", "molecules": "SiH₉N₃OF⁺ + F⁻ + 2 H₂O", "free_energy_at_25_C_kJ_per_mol": {"ωB97M-V": -61.3, "PBE0-D3(BJ)": -61.8, "r²SCAN-D4": -71.1, "LC-ωPBE-D3(BJ)": -65.5, "CCSD(T)": -59.6, "ωB97M-V in C-PCM": -54.7}, "energy_without_thermal_terms_by_ωB97M-V_kJ_per_mol": -141.0, "note": "It's the same molecule as intermediate 8, but for its conformer and any protons away from the centre, with a like group named as the one that leaves. So no saddle need be crossed between them.", "centre": "Si2", "centre's_charge": 1.84, "centre's_neighbours": [{"atoms": "Si2–N5", "group": "NH₃, which leaves", "length_ang": 1.931, "bond_order": 0.48, "charge": -0.77, "hydrogen_bonds_accepted": 0}, {"atoms": "Si2–N1", "group": "NH₂", "length_ang": 1.704, "bond_order": 0.85, "charge": -1.05, "hydrogen_bonds_accepted": 0, "angle_from_the_leaving_atom": 91}, {"atoms": "Si2–N3", "group": "NH₃", "length_ang": 1.959, "bond_order": 0.44, "charge": -0.76, "hydrogen_bonds_accepted": 0, "angle_from_the_leaving_atom": 175}, {"atoms": "Si2–F4", "group": "F", "length_ang": 1.651, "bond_order": 0.56, "charge": -0.61, "hydrogen_bonds_accepted": 0, "angle_from_the_leaving_atom": 88}, {"atoms": "Si2–O8", "group": "OH", "length_ang": 1.642, "bond_order": 0.76, "charge": -0.96, "hydrogen_bonds_accepted": 0, "angle_from_the_leaving_atom": 95}]}, {"point": "saddle 5", "what": "Between the two ends of its descents, Si2–F6 forms.", "unstable_mode_per_cm": "97i", "that_mode_mostly_changes": ["Si2–F6"], "free_energy_at_25_C_kJ_per_mol": {"ωB97M-V": -18.5, "PBE0-D3(BJ)": -12.9, "r²SCAN-D4": -25.5, "LC-ωPBE-D3(BJ)": -19.6, "CCSD(T)": -14.0, "ωB97M-V in C-PCM": -9.0}, "energy_without_thermal_terms_by_ωB97M-V_kJ_per_mol": -94.3, "centre": "Si2", "centre's_charge": 1.85, "centre's_neighbours": [{"atoms": "Si2–N5", "group": "NH₃, which leaves", "length_ang": 1.918, "bond_order": 0.47, "charge": -0.77, "hydrogen_bonds_accepted": 0}, {"atoms": "Si2–N1", "group": "NH₂", "length_ang": 1.704, "bond_order": 0.82, "charge": -1.06, "hydrogen_bonds_accepted": 0, "angle_from_the_leaving_atom": 109}, {"atoms": "Si2–N3", "group": "NH₃", "length_ang": 1.917, "bond_order": 0.48, "charge": -0.77, "hydrogen_bonds_accepted": 0, "angle_from_the_leaving_atom": 143}, {"atoms": "Si2–F4", "group": "F", "length_ang": 1.692, "bond_order": 0.52, "charge": -0.63, "hydrogen_bonds_accepted": 0, "angle_from_the_leaving_atom": 85}, {"atoms": "Si2–F6", "group": "F", "length_ang": 2.614, "bond_order": 0.1, "charge": -0.7, "hydrogen_bonds_accepted": 2, "angle_from_the_leaving_atom": 72}, {"atoms": "Si2–O8", "group": "OH", "length_ang": 1.687, "bond_order": 0.68, "charge": -0.96, "hydrogen_bonds_accepted": 0, "angle_from_the_leaving_atom": 90}]}, {"point": "intermediate 5", "what": "an adduct", "molecules": "SiH₉N₃OF₂ + 2 H₂O", "free_energy_at_25_C_kJ_per_mol": {"ωB97M-V": -78.5, "PBE0-D3(BJ)": -74.0, "r²SCAN-D4": -86.4, "LC-ωPBE-D3(BJ)": -79.8, "CCSD(T)": -78.7, "ωB97M-V in C-PCM": -70.6}, "energy_without_thermal_terms_by_ωB97M-V_kJ_per_mol": -164.0, "centre": "Si2", "centre's_charge": 1.85, "centre's_neighbours": [{"atoms": "Si2–N5", "group": "NH₃, which leaves", "length_ang": 1.961, "bond_order": 0.44, "charge": -0.75, "hydrogen_bonds_accepted": 0}, {"atoms": "Si2–N1", "group": "NH₂", "length_ang": 1.807, "bond_order": 0.64, "charge": -1.0, "hydrogen_bonds_accepted": 1, "angle_from_the_leaving_atom": 92}, {"atoms": "Si2–N3", "group": "NH₃", "length_ang": 1.97, "bond_order": 0.43, "charge": -0.76, "hydrogen_bonds_accepted": 0, "angle_from_the_leaving_atom": 172}, {"atoms": "Si2–F4", "group": "F", "length_ang": 1.727, "bond_order": 0.49, "charge": -0.66, "hydrogen_bonds_accepted": 0, "angle_from_the_leaving_atom": 87}, {"atoms": "Si2–F6", "group": "F", "length_ang": 1.715, "bond_order": 0.49, "charge": -0.66, "hydrogen_bonds_accepted": 0, "angle_from_the_leaving_atom": 87}, {"atoms": "Si2–O8", "group": "OH", "length_ang": 1.744, "bond_order": 0.58, "charge": -0.92, "hydrogen_bonds_accepted": 1, "angle_from_the_leaving_atom": 93}]}, {"point": "saddle 6", "what": "Between the two ends of its descents, H11 moves from O7 to N1.", "unstable_mode_per_cm": "980i", "that_mode_mostly_changes": ["O7–H11", "N1–H11"], "free_energy_at_25_C_kJ_per_mol": {"ωB97M-V": -66.2, "PBE0-D3(BJ)": -68.3, "r²SCAN-D4": -83.4, "LC-ωPBE-D3(BJ)": -71.7, "CCSD(T)": -64.6, "ωB97M-V in C-PCM": -58.8}, "energy_without_thermal_terms_by_ωB97M-V_kJ_per_mol": -146.3, "note": "By ωB97M-V, with the thermal terms, it lies under a neighbouring minimum, and so is no barrier from that side.", "centre": "Si2", "centre's_charge": 1.86, "centre's_neighbours": [{"atoms": "Si2–N5", "group": "NH₃, which leaves", "length_ang": 1.943, "bond_order": 0.46, "charge": -0.76, "hydrogen_bonds_accepted": 0}, {"atoms": "Si2–N1", "group": "NH₃", "length_ang": 1.86, "bond_order": 0.56, "charge": -0.88, "hydrogen_bonds_accepted": 0, "angle_from_the_leaving_atom": 93}, {"atoms": "Si2–N3", "group": "NH₃", "length_ang": 1.959, "bond_order": 0.45, "charge": -0.76, "hydrogen_bonds_accepted": 0, "angle_from_the_leaving_atom": 174}, {"atoms": "Si2–F4", "group": "F", "length_ang": 1.708, "bond_order": 0.51, "charge": -0.65, "hydrogen_bonds_accepted": 0, "angle_from_the_leaving_atom": 88}, {"atoms": "Si2–F6", "group": "F", "length_ang": 1.708, "bond_order": 0.5, "charge": -0.65, "hydrogen_bonds_accepted": 0, "angle_from_the_leaving_atom": 88}, {"atoms": "Si2–O8", "group": "OH", "length_ang": 1.734, "bond_order": 0.59, "charge": -0.92, "hydrogen_bonds_accepted": 1, "angle_from_the_leaving_atom": 92}], "other_changing_bonds": [{"atoms": "N1–H11", "length_ang": 1.26, "bond_order": 0.47}, {"atoms": "O7–H11", "length_ang": 1.256, "bond_order": 0.4}]}, {"point": "intermediate 6", "what": "an adduct", "molecules": "SiH₁₀N₃OF₂⁺ + OH⁻ + H₂O", "free_energy_at_25_C_kJ_per_mol": {"ωB97M-V": -65.0, "PBE0-D3(BJ)": -64.8, "r²SCAN-D4": -77.8, "LC-ωPBE-D3(BJ)": -69.6, "CCSD(T)": -64.3, "ωB97M-V in C-PCM": -54.8}, "energy_without_thermal_terms_by_ωB97M-V_kJ_per_mol": -154.0, "centre": "Si2", "centre's_charge": 1.87, "centre's_neighbours": [{"atoms": "Si2–N5", "group": "NH₃, which leaves", "length_ang": 1.916, "bond_order": 0.49, "charge": -0.8, "hydrogen_bonds_accepted": 0}, {"atoms": "Si2–N1", "group": "NH₃", "length_ang": 1.953, "bond_order": 0.45, "charge": -0.76, "hydrogen_bonds_accepted": 0, "angle_from_the_leaving_atom": 89}, {"atoms": "Si2–N3", "group": "NH₃", "length_ang": 1.918, "bond_order": 0.49, "charge": -0.78, "hydrogen_bonds_accepted": 0, "angle_from_the_leaving_atom": 92}, {"atoms": "Si2–F4", "group": "F", "length_ang": 1.694, "bond_order": 0.52, "charge": -0.64, "hydrogen_bonds_accepted": 0, "angle_from_the_leaving_atom": 178}, {"atoms": "Si2–F6", "group": "F", "length_ang": 1.701, "bond_order": 0.5, "charge": -0.65, "hydrogen_bonds_accepted": 0, "angle_from_the_leaving_atom": 88}, {"atoms": "Si2–O8", "group": "OH", "length_ang": 1.727, "bond_order": 0.6, "charge": -0.92, "hydrogen_bonds_accepted": 1, "angle_from_the_leaving_atom": 87}]}, {"point": "saddle 7", "what": "Between the two ends of its descents, H20 moves from O8 to O9.", "unstable_mode_per_cm": "719i", "that_mode_mostly_changes": ["O9–H20", "O8–H20"], "free_energy_at_25_C_kJ_per_mol": {"ωB97M-V": -57.7, "PBE0-D3(BJ)": -59.7, "r²SCAN-D4": -75.4, "LC-ωPBE-D3(BJ)": -64.5, "CCSD(T)": -53.7, "ωB97M-V in C-PCM": -43.2}, "energy_without_thermal_terms_by_ωB97M-V_kJ_per_mol": -131.6, "centre": "Si2", "centre's_charge": 1.86, "centre's_neighbours": [{"atoms": "Si2–N5", "group": "NH₃, which leaves", "length_ang": 1.993, "bond_order": 0.42, "charge": -0.77, "hydrogen_bonds_accepted": 0}, {"atoms": "Si2–N1", "group": "NH₃", "length_ang": 1.945, "bond_order": 0.46, "charge": -0.76, "hydrogen_bonds_accepted": 0, "angle_from_the_leaving_atom": 89}, {"atoms": "Si2–N3", "group": "NH₃", "length_ang": 1.937, "bond_order": 0.47, "charge": -0.77, "hydrogen_bonds_accepted": 0, "angle_from_the_leaving_atom": 89}, {"atoms": "Si2–F4", "group": "F", "length_ang": 1.698, "bond_order": 0.51, "charge": -0.65, "hydrogen_bonds_accepted": 0, "angle_from_the_leaving_atom": 174}, {"atoms": "Si2–F6", "group": "F", "length_ang": 1.715, "bond_order": 0.49, "charge": -0.66, "hydrogen_bonds_accepted": 0, "angle_from_the_leaving_atom": 85}, {"atoms": "Si2–O8", "group": "OH", "length_ang": 1.673, "bond_order": 0.7, "charge": -1.01, "hydrogen_bonds_accepted": 1, "angle_from_the_leaving_atom": 90}], "other_changing_bonds": [{"atoms": "O8–H20", "length_ang": 1.16, "bond_order": 0.48}, {"atoms": "O9–H20", "length_ang": 1.273, "bond_order": 0.38}]}, {"point": "intermediate 7", "what": "an adduct", "molecules": "SiH₉N₃OF₂ + 2 H₂O", "free_energy_at_25_C_kJ_per_mol": {"ωB97M-V": -60.1, "PBE0-D3(BJ)": -58.4, "r²SCAN-D4": -73.5, "LC-ωPBE-D3(BJ)": -65.0, "CCSD(T)": -57.6, "ωB97M-V in C-PCM": -44.4}, "energy_without_thermal_terms_by_ωB97M-V_kJ_per_mol": -138.3, "centre": "Si2", "centre's_charge": 1.85, "centre's_neighbours": [{"atoms": "Si2–N5", "group": "NH₃, which leaves", "length_ang": 2.001, "bond_order": 0.41, "charge": -0.76, "hydrogen_bonds_accepted": 0}, {"atoms": "Si2–N1", "group": "NH₃", "length_ang": 1.959, "bond_order": 0.45, "charge": -0.76, "hydrogen_bonds_accepted": 0, "angle_from_the_leaving_atom": 88}, {"atoms": "Si2–N3", "group": "NH₃", "length_ang": 1.962, "bond_order": 0.44, "charge": -0.76, "hydrogen_bonds_accepted": 0, "angle_from_the_leaving_atom": 89}, {"atoms": "Si2–F4", "group": "F", "length_ang": 1.708, "bond_order": 0.51, "charge": -0.65, "hydrogen_bonds_accepted": 0, "angle_from_the_leaving_atom": 172}, {"atoms": "Si2–F6", "group": "F", "length_ang": 1.729, "bond_order": 0.48, "charge": -0.66, "hydrogen_bonds_accepted": 0, "angle_from_the_leaving_atom": 84}, {"atoms": "Si2–O8", "group": "O", "length_ang": 1.639, "bond_order": 0.8, "charge": -1.12, "hydrogen_bonds_accepted": 2, "angle_from_the_leaving_atom": 91}]}, {"point": "saddle 8", "what": "Between the two ends of its descents, Si2–N5 breaks.", "unstable_mode_per_cm": "92i", "that_mode_mostly_changes": ["Si2–N5"], "free_energy_at_25_C_kJ_per_mol": {"ωB97M-V": -51.2, "PBE0-D3(BJ)": -44.7, "r²SCAN-D4": -60.8, "LC-ωPBE-D3(BJ)": -48.9, "CCSD(T)": -50.1, "ωB97M-V in C-PCM": -37.2}, "energy_without_thermal_terms_by_ωB97M-V_kJ_per_mol": -117.5, "centre": "Si2", "centre's_charge": 1.88, "centre's_neighbours": [{"atoms": "Si2–N5", "group": "NH₃, which leaves", "length_ang": 2.748, "bond_order": 0.13, "charge": -0.83, "hydrogen_bonds_accepted": 0}, {"atoms": "Si2–N1", "group": "NH₃", "length_ang": 1.925, "bond_order": 0.47, "charge": -0.75, "hydrogen_bonds_accepted": 0, "angle_from_the_leaving_atom": 80}, {"atoms": "Si2–N3", "group": "NH₃", "length_ang": 1.925, "bond_order": 0.47, "charge": -0.75, "hydrogen_bonds_accepted": 0, "angle_from_the_leaving_atom": 80}, {"atoms": "Si2–F4", "group": "F", "length_ang": 1.672, "bond_order": 0.53, "charge": -0.63, "hydrogen_bonds_accepted": 0, "angle_from_the_leaving_atom": 73}, {"atoms": "Si2–F6", "group": "F", "length_ang": 1.674, "bond_order": 0.53, "charge": -0.63, "hydrogen_bonds_accepted": 0, "angle_from_the_leaving_atom": 74}, {"atoms": "Si2–O8", "group": "O", "length_ang": 1.596, "bond_order": 0.92, "charge": -1.11, "hydrogen_bonds_accepted": 2, "angle_from_the_leaving_atom": 180}], "other_imaginary_modes_counted_as_real_per_cm": ["15i"]}, "the products' complex"], "barrier_at_25_C_kJ_per_mol": {"ωB97M-V": 42.8, "PBE0-D3(BJ)": 48.9, "r²SCAN-D4": 45.7, "LC-ωPBE-D3(BJ)": 45.9, "CCSD(T)": 45.7, "ωB97M-V in C-PCM": 45.7}}, "other_minima": [{"point": "intermediate 8", "what": "an adduct", "molecules": "SiH₉N₃OF⁺ + F⁻ + 2 H₂O", "free_energy_at_25_C_kJ_per_mol": {"ωB97M-V": -60.3, "PBE0-D3(BJ)": -60.6, "r²SCAN-D4": -70.0, "LC-ωPBE-D3(BJ)": -64.3, "CCSD(T)": -58.7, "ωB97M-V in C-PCM": -53.7}, "energy_without_thermal_terms_by_ωB97M-V_kJ_per_mol": -140.7, "note": "It's the same molecule as intermediate 4, but for its conformer and any protons away from the centre, with a like group named as the one that leaves. So no saddle need be crossed between them.", "centre": "Si2", "centre's_charge": 1.84, "centre's_neighbours": [{"atoms": "Si2–N5", "group": "NH₂, which leaves", "length_ang": 1.704, "bond_order": 0.85, "charge": -1.05, "hydrogen_bonds_accepted": 0}, {"atoms": "Si2–N1", "group": "NH₃", "length_ang": 1.932, "bond_order": 0.48, "charge": -0.77, "hydrogen_bonds_accepted": 0, "angle_from_the_leaving_atom": 91}, {"atoms": "Si2–N3", "group": "NH₃", "length_ang": 1.959, "bond_order": 0.44, "charge": -0.76, "hydrogen_bonds_accepted": 0, "angle_from_the_leaving_atom": 91}, {"atoms": "Si2–F4", "group": "F", "length_ang": 1.651, "bond_order": 0.56, "charge": -0.61, "hydrogen_bonds_accepted": 0, "angle_from_the_leaving_atom": 120}, {"atoms": "Si2–O8", "group": "OH", "length_ang": 1.642, "bond_order": 0.76, "charge": -0.96, "hydrogen_bonds_accepted": 0, "angle_from_the_leaving_atom": 126}]}], "net_reaction": {"about": "That bond's reaction with the neutral reagent, between separate molecules in the continuum with no explicit water, each at 1 mol/L but for water, which is pure. Against eight measured equilibria, ωB97M-V's net reactions are 28 kJ/mol (109%) too favourable for the four in which HF replaces a borate's OH, and 6 (47%) off on average for the rest. Against the NBS tables (Wagman et al., J. Phys. Chem. Ref. Data 11, Suppl. 2, 1982), ωB97M-V in SMD hydrates a lone HF 14 kJ/mol (43%) too weakly, and a water 4 kJ/mol (16%) too strongly, which by itself makes the side with HF too high.", "smiles": "F + N[Si](N)(N)F >> N + N[Si](N)(F)F", "free_energy_at_25_C_kJ_per_mol": {"ωB97M-V": -84.9, "PBE0-D3(BJ)": -81.5, "r²SCAN-D4": -90.4, "LC-ωPBE-D3(BJ)": -81.0, "CCSD(T)": -86.1, "ωB97M-V in C-PCM": -86.8}, "energy_without_thermal_terms_by_ωB97M-V_kJ_per_mol": -87.7}, "other_saddles_or_held_points": {"about": "These are the structures' own B3LYP-D4 energies, with no thermal terms, above the reactants' complex. None is on the paths above.", "list": [{"between": ["intermediate 6", "an adduct"], "is_a_saddle": true, "energy_kJ_per_mol": -63.8, "changing_bonds_ang": ["N–H 1.29", "O–H 1.22"]}, {"between": ["the products' complex", "intermediate 6"], "is_a_saddle": true, "energy_kJ_per_mol": -38.1, "changing_bonds_ang": ["Si–N 2.65", "O–H 1.49", "O–H 1.04"]}, {"between": ["intermediate 8", "an adduct"], "is_a_saddle": true, "energy_kJ_per_mol": -28.8, "changing_bonds_ang": ["N–H 1.36", "F–H 1.32", "O–H 1.17", "O–H 1.08"]}, {"between": ["intermediate 8", "an adduct"], "is_a_saddle": true, "energy_kJ_per_mol": -21.4, "changing_bonds_ang": ["Si–F 2.69"]}, {"between": ["the reactants' complex", "intermediate 2"], "is_a_saddle": true, "energy_kJ_per_mol": 19.6, "changing_bonds_ang": ["Si–F 2.77"]}]}, "starts_in_the_search": 8568, "series": ["Si–NH₂, with NH₂ or F on the centre, in which what changes is the number of F groups on the centre", "Si(NH₂)₂F–NH₂ with each etchant"], "structures_ang": {"the separate cluster": ["N -1.068 -1.245 0.140", "Si -0.174 0.197 0.109", "N 1.310 -0.103 0.890", "N -0.053 0.845 -1.459", "F -0.991 1.392 0.891", "H -2.045 -1.271 -0.142", "H -0.846 -1.994 0.792", "H 2.080 0.554 0.775", "H 1.338 -0.533 1.813", "H 0.386 0.311 -2.205", "H 0.062 1.846 -1.604"], "the reactants' complex": ["N 0.294 1.905 -0.342", "Si 1.396 0.760 0.178", "N 1.661 0.829 1.839", "F 2.688 0.891 -0.780", "N 0.900 -0.943 -0.149", "F -1.471 -1.342 0.856", "O -0.082 -0.967 -2.802", "O -2.458 -0.732 -1.462", "O -1.231 0.419 2.805", "H 0.233 2.209 -1.311", "H -0.537 2.140 0.196", "H 1.912 1.715 2.277", "H 2.091 0.046 2.333", "H -0.037 -1.170 0.327", "H 1.589 -1.647 0.147", "H -2.135 -0.939 -0.539", "H 0.719 -1.084 -1.171", "H -0.091 -1.785 -3.320", "H -2.756 0.189 -1.428", "H -0.993 -0.891 -2.417", "H -0.295 0.655 2.663", "H -1.398 -0.258 2.099"], "saddle 1": ["N -1.450 -0.521 -0.821", "Si 0.098 -1.434 -0.524", "N 1.464 -0.464 -0.671", "F 0.136 -2.395 -1.824", "N -0.162 -2.421 0.813", "F -0.503 0.384 1.471", "O -0.909 1.865 -2.248", "O -0.001 2.593 0.223", "O 1.618 0.029 2.935", "H -2.245 -1.104 -1.106", "H -1.663 -0.064 0.085", "H 1.757 -0.119 -1.584", "H 1.714 0.183 0.073", "H 0.327 -3.312 0.888", "H -0.314 -1.991 1.723", "H -1.330 0.259 -1.511", "H -0.544 2.220 -1.397", "H -0.149 1.808 -2.846", "H -0.510 3.300 0.646", "H -0.201 1.766 0.752", "H 0.802 0.154 2.376", "H 2.064 -0.738 2.548"], "intermediate 1": ["N -0.446 1.441 1.000", "Si 1.048 1.198 0.151", "N 1.376 -0.403 1.273", "F 0.817 2.593 -0.793", "N 1.220 0.212 -1.270", "F 2.424 1.824 0.817", "O -2.395 -0.392 -0.015", "O -1.210 -0.563 -2.512", "O -0.748 -2.406 0.874", "H -1.426 0.147 -3.136", "H -1.773 0.300 0.329", "H 1.401 -0.170 2.270", "H 2.283 -0.832 1.064", "H 1.689 -0.690 -1.209", "H -1.430 -1.746 0.590", "H -2.139 -0.464 -0.963", "H 0.657 -1.143 1.158", "H -0.361 -0.273 -2.079", "H 1.537 0.700 -2.107", "H -1.100 -2.797 1.688", "H -0.876 2.360 0.914", "H -0.547 1.104 1.956"], "intermediate 2": ["N 0.331 -0.073 1.698", "Si 1.180 -0.983 0.483", "N 1.362 -0.485 -1.168", "F 1.715 -2.489 0.905", "N -0.526 -1.860 -0.018", "F 2.663 -0.279 0.925", "O -0.317 1.783 -1.655", "O -2.419 0.053 -1.232", "O -0.400 2.571 0.999", "H -0.570 -0.404 2.039", "H -0.339 2.226 -0.775", "H 2.292 -0.186 -1.456", "H -0.385 -2.580 -0.733", "H -1.234 -1.202 -0.395", "H -0.956 -2.339 0.779", "H 0.327 1.043 -1.515", "H 0.931 -1.028 -1.915", "H -1.732 0.741 -1.421", "H 0.318 3.141 1.314", "H -3.015 0.468 -0.590", "H -0.120 1.647 1.241", "H 0.896 0.234 2.489"], "saddle 2": ["N 0.038 -0.002 1.397", "Si 1.501 -0.512 0.704", "N 1.580 -0.310 -0.978", "F 1.988 -1.941 1.277", "N -0.396 -2.619 -0.522", "F 2.665 0.445 1.298", "O -0.277 1.876 -1.548", "O -2.325 0.194 -0.664", "O -0.039 2.858 1.098", "H -0.809 -0.131 0.833", "H -0.213 2.383 -0.708", "H 2.476 -0.041 -1.384", "H 0.039 -3.505 -0.789", "H -1.139 -2.444 -1.202", "H -0.862 -2.787 0.372", "H 0.404 1.171 -1.438", "H 1.129 -1.043 -1.525", "H -1.666 0.827 -1.036", "H -0.024 1.898 1.336", "H -3.050 0.754 -0.349", "H -0.871 3.194 1.464", "H -0.149 -0.268 2.365"], "the products' complex": ["N -0.152 1.866 -0.898", "Si 0.905 0.277 -0.463", "N 1.993 -1.331 -0.217", "F 0.085 -0.552 -1.725", "N -2.279 -2.039 0.032", "F 2.050 0.800 -1.647", "O 1.768 1.129 0.772", "O -0.235 -0.254 0.710", "O -1.561 1.674 1.998", "H -1.920 -2.901 -0.384", "H -0.664 2.204 -0.076", "H 1.511 -2.176 -0.538", "H 2.880 -1.284 -0.725", "H -2.845 -2.318 0.837", "H -1.044 0.927 1.584", "H 2.532 1.606 0.422", "H 2.220 -1.473 0.771", "H -0.937 -0.888 0.400", "H -2.924 -1.635 -0.651", "H -0.965 2.050 2.661", "H -0.846 1.679 -1.628", "H 0.429 2.639 -1.233"], "saddle 3": ["N -0.453 -2.420 -1.520", "Si 0.040 -0.826 -1.310", "N -0.971 0.505 -1.522", "F 1.215 -0.619 -2.410", "N 1.043 -0.654 0.199", "F -0.410 -0.044 2.345", "O 0.200 2.439 1.950", "O -1.982 -1.132 0.628", "O 2.230 1.946 0.178", "H -0.572 2.872 1.556", "H -1.279 -2.804 -1.072", "H -1.812 0.612 -0.962", "H -0.579 1.401 -1.807", "H 1.630 0.210 0.129", "H 2.059 2.396 -0.663", "H -0.089 1.496 2.126", "H -1.496 -0.720 1.395", "H -2.207 -2.025 0.926", "H 1.674 -1.450 0.351", "H 1.495 2.234 0.779", "H -0.218 -2.905 -2.384", "H 0.480 -0.513 1.086"], "intermediate 3": ["N -1.951 -1.477 -0.460", "Si -0.392 -0.632 -0.677", "N 0.929 -0.936 0.412", "F 0.156 -1.838 -1.758", "N -1.032 0.782 0.541", "F -1.958 -2.893 1.559", "O 2.885 1.008 -0.171", "O -0.292 0.580 -1.826", "O 1.079 2.824 0.843", "H 1.802 2.267 0.462", "H -1.944 -2.274 0.682", "H 1.398 -1.835 0.313", "H 2.253 0.260 0.017", "H -1.863 1.255 0.174", "H -0.316 1.521 0.673", "H 3.647 0.847 0.405", "H 0.829 -0.714 1.401", "H 0.031 0.278 -2.687", "H -1.283 0.438 1.474", "H 0.945 3.535 0.199", "H -2.769 -0.874 -0.349", "H -2.158 -2.122 -1.227"], "saddle 4": ["N 1.709 -1.737 -0.248", "Si 0.767 -0.298 0.326", "N 0.682 1.117 -0.659", "F 2.089 0.294 1.207", "N -0.782 -1.039 -0.663", "F 1.831 -1.756 -2.688", "O -2.681 0.808 1.684", "O -0.167 -0.529 1.693", "O -1.337 2.893 0.360", "H -1.599 -0.422 -0.588", "H 1.794 -1.751 -1.444", "H 0.276 1.072 -1.592", "H 1.499 1.725 -0.666", "H -0.600 -1.170 -1.664", "H -2.330 1.600 1.220", "H -1.886 0.246 1.776", "H -0.622 2.304 0.007", "H 0.269 -0.279 2.521", "H -1.081 -1.949 -0.297", "H -1.769 3.258 -0.427", "H 1.280 -2.632 0.009", "H 2.659 -1.754 0.134"], "intermediate 4": ["N 1.713 0.179 -1.473", "Si 0.712 0.799 -0.242", "N 0.830 2.589 -1.029", "F 1.391 1.453 1.114", "N 0.707 -0.904 0.669", "F -2.527 -0.884 0.515", "O -1.350 -0.936 2.832", "O -0.923 0.934 -0.293", "O -1.194 -2.761 -0.687", "H -1.508 -0.083 3.262", "H 1.987 -0.797 -1.539", "H 0.431 2.630 -1.972", "H 0.310 3.270 -0.466", "H 0.178 -0.865 1.556", "H -1.537 0.207 0.027", "H -1.894 -0.910 1.996", "H 1.791 2.938 -1.096", "H 1.654 -1.220 0.901", "H 0.260 -1.653 0.112", "H -1.275 -2.625 -1.642", "H 2.039 0.716 -2.272", "H -1.793 -2.078 -0.274"], "saddle 5": ["N 2.613 -0.316 -0.369", "Si 0.939 -0.094 -0.137", "N 0.458 1.574 -0.949", "F 1.040 0.813 1.288", "N 0.293 -1.492 1.008", "F -1.605 0.317 0.299", "O -2.413 -0.699 -1.896", "O 0.378 -0.933 -1.488", "O -1.527 1.505 2.612", "H -2.254 -0.295 -0.995", "H 2.986 -0.920 -1.093", "H 0.596 1.570 -1.964", "H -0.544 1.720 -0.768", "H -0.714 -1.330 1.134", "H -0.578 -0.919 -1.701", "H -2.894 -1.523 -1.729", "H 0.963 2.376 -0.562", "H 0.726 -1.499 1.936", "H 0.412 -2.420 0.592", "H -1.612 1.059 1.727", "H 3.305 -0.054 0.326", "H -0.567 1.560 2.730"], "intermediate 5": ["N 0.562 -0.001 1.106", "Si -0.147 0.991 -0.227", "N -1.112 2.181 1.011", "F -0.816 1.935 -1.510", "N 0.866 0.025 -1.600", "F 1.166 2.092 -0.163", "O 1.693 -2.373 0.403", "O -1.502 -0.104 -0.330", "O -0.956 -2.807 -0.515", "H -2.136 0.147 -1.015", "H 1.326 -1.468 0.690", "H -1.774 1.662 1.594", "H -0.475 2.671 1.646", "H 1.851 -0.078 -1.343", "H 0.842 0.512 -2.500", "H 1.898 -2.837 1.228", "H -1.650 2.899 0.517", "H -1.210 -1.856 -0.439", "H 0.503 -0.918 -1.760", "H -0.022 -2.811 -0.213", "H 1.235 0.513 1.676", "H -0.142 -0.375 1.745"], "saddle 6": ["N 0.461 -0.119 1.165", "Si -0.124 0.964 -0.229", "N -1.061 2.137 1.029", "F -0.659 1.979 -1.495", "N 0.891 -0.031 -1.555", "F 1.251 1.954 -0.021", "O 1.574 -2.171 0.238", "O -1.507 -0.069 -0.402", "O -0.979 -2.820 -0.477", "H -2.088 0.192 -1.129", "H 1.054 -1.159 0.769", "H -1.824 1.653 1.512", "H -0.441 2.516 1.751", "H 1.602 0.556 -1.999", "H 0.287 -0.385 -2.301", "H 2.170 -2.578 0.883", "H -1.479 2.940 0.550", "H -1.263 -1.878 -0.476", "H 1.375 -0.848 -1.148", "H -0.029 -2.753 -0.202", "H 1.103 0.371 1.791", "H -0.314 -0.452 1.744"], "intermediate 6": ["N 1.322 -2.237 -0.177", "Si 0.972 -0.316 -0.122", "N 0.698 1.580 -0.197", "F 2.541 -0.071 0.468", "N -0.782 -0.662 -0.812", "F 1.530 -0.247 -1.728", "O -2.105 1.025 1.933", "O 0.289 -0.431 1.460", "O -1.996 1.749 -0.622", "H -1.371 0.227 -0.840", "H 1.226 -2.642 -1.114", "H 1.305 2.023 -0.892", "H 0.909 2.020 0.703", "H -0.759 -1.040 -1.763", "H -2.193 1.364 0.995", "H -1.282 0.494 1.889", "H -0.298 1.836 -0.435", "H 0.927 -0.267 2.168", "H -1.301 -1.332 -0.236", "H -2.623 2.129 -1.252", "H 0.707 -2.767 0.448", "H 2.282 -2.435 0.125"], "saddle 7": ["N -2.119 -0.328 0.300", "Si -0.267 -0.075 0.841", "N 1.510 0.348 1.483", "F -0.384 -1.371 1.933", "N -0.203 1.565 -0.290", "F -0.869 0.969 2.061", "O -1.205 -1.042 -2.595", "O 0.294 -0.982 -0.449", "O 2.687 -0.827 -0.836", "H 3.088 -1.697 -0.696", "H -2.210 -0.510 -0.708", "H 1.692 -0.129 2.370", "H 1.678 1.344 1.653", "H 0.730 1.707 -0.690", "H -0.832 1.504 -1.096", "H -0.991 -0.258 -3.122", "H 2.216 0.010 0.796", "H -0.563 -1.017 -1.817", "H -0.447 2.424 0.213", "H 1.433 -0.955 -0.663", "H -2.726 0.464 0.531", "H -2.512 -1.143 0.781"], "intermediate 7": ["N -2.031 0.232 0.001", "Si -0.171 0.319 0.610", "N 1.612 0.666 1.352", "F -0.514 -0.748 1.899", "N 0.140 1.777 -0.725", "F -0.701 1.612 1.627", "O -0.991 -1.097 -2.594", "O 0.370 -0.802 -0.456", "O 1.900 -2.703 0.333", "H 1.269 -1.943 0.044", "H -2.092 -0.153 -0.950", "H 1.805 -0.004 2.102", "H 1.726 1.600 1.758", "H 1.128 1.840 -0.986", "H -0.356 1.588 -1.601", "H -1.268 -2.023 -2.637", "H 2.352 0.536 0.655", "H -0.411 -1.023 -1.742", "H -0.148 2.708 -0.409", "H 1.467 -3.111 1.096", "H -2.525 1.129 0.013", "H -2.562 -0.398 0.609"], "saddle 8": ["N -1.963 -0.213 -0.127", "Si -0.076 -0.161 0.251", "N 1.587 0.330 1.088", "F -0.405 -1.065 1.619", "N -0.990 1.582 2.169", "F -0.069 1.356 -0.456", "O -0.877 -1.563 -3.070", "O 0.462 -1.178 -0.855", "O 2.766 -0.689 -2.000", "H 3.366 -1.390 -1.707", "H -2.147 0.024 -1.107", "H 2.040 -0.483 1.517", "H 1.481 1.034 1.824", "H -0.431 1.540 3.024", "H -0.978 2.556 1.860", "H -0.729 -0.771 -3.607", "H 2.246 0.710 0.401", "H -0.358 -1.396 -2.218", "H -1.951 1.382 2.459", "H 1.886 -0.892 -1.543", "H -2.510 0.436 0.446", "H -2.350 -1.149 0.031"], "intermediate 8": ["N -0.830 0.883 0.447", "Si 0.688 -0.227 0.892", "N 2.294 -1.206 1.442", "F 1.404 1.117 1.529", "N -0.276 -1.218 1.888", "F -0.304 0.177 -2.681", "O -2.539 -0.517 -1.558", "O 1.103 -0.526 -0.668", "O -0.076 2.636 -1.867", "H -1.710 -0.305 -2.071", "H -0.567 1.662 -0.180", "H 2.265 -2.193 1.167", "H 3.130 -0.809 1.002", "H -1.283 -1.119 1.977", "H -2.539 -1.481 -1.463", "H -0.808 3.169 -2.210", "H 2.457 -1.183 2.454", "H 0.534 -0.243 -1.445", "H 0.071 -2.020 2.406", "H -0.186 1.738 -2.286", "H -1.256 1.303 1.279", "H -1.572 0.363 -0.051"]}, "run_times": ["search by a learned potential (OrbMol-v2) plus a model of solvation, 3 runs (11 to 22 atoms): 122 to 1,457 s each on 16 vCPUs (AMD EPYC).", "convergence of saddles, with the descents to their ends, by B3LYP-D4 in C-PCM water, in PySCF, 13 runs (22 atoms): 170 to 581 s each on 8 vCPUs (AMD EPYC, Intel Xeon).", "relaxation of the lowest candidates by B3LYP-D4 in C-PCM water, in PySCF, 12 runs (22 atoms): 37 to 338 s each on 8 vCPUs (AMD EPYC, Intel Xeon).", "vibrations by B3LYP-D4 in C-PCM water, in PySCF, 18 runs (22 atoms): 291 to 563 s each on 16 vCPUs (AMD EPYC, Intel Xeon).", "def2-TZVPD single points in PySCF, in four functionals in SMD water, and in ωB97M-V also in C-PCM and a vacuum, 24 runs (2 to 22 atoms): 11 to 563 s each on 4 vCPUs (AMD EPYC, Intel Xeon).", "relaxation of the lowest candidates by B3LYP-D4 in C-PCM water, in PySCF, 5 runs (2 to 11 atoms): 12 to 117 s each on 4 vCPUs (AMD EPYC, Intel Xeon).", "vibrations by B3LYP-D4 in C-PCM water, in PySCF, 5 runs (2 to 11 atoms): 7 to 154 s each on 4 vCPUs (AMD EPYC).", "search by a learned potential (OrbMol-v2) plus a model of solvation, 3 runs (2 to 9 atoms): 11 to 204 s each on 4 vCPUs (AMD EPYC)."]}